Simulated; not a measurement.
{"formula": "Sr2CoSbO6", "space_group": "I4/mmm", "property": "magnetic ordering temperature, exchange couplings and magnons", "method": {"name": "r²SCAN linear response, with a classical Monte Carlo", "program": "The DFT code and UppASD 6.0.2", "known_error": "On insulators it came within a fifth of the measured ordering temperature for 10 of 16 in our first test, but within a quarter for only 3 of 11 in a second, where it gave 0.5 to 5 times the measured one."}, "notes": ["These values belong to the calculated collinear order, which may well not be the real one, and another order would have others.", "The spins are turned slightly, with all the electrons free to relax, and the energy is mapped on E = −Σ J e·e over pairs of unit vectors, so a positive J favours parallel spins.", "The magnons are from linear spin-wave theory without anisotropy.", "The response is on a k-mesh of 108 points, with 212 empty bands and a smearing of 0.05 eV.", "The response leaves out the U with which the crystal was relaxed.", "The Curie–Weiss temperature is much rougher than an ordering temperature, and can have the wrong sign where couplings compete.", "A coupling's neighbours are the number of such pairs that an atom of its first site has, on average.", "With the same couplings, quantum spins S would have mean-field and Curie–Weiss temperatures (S + 1)/S times as large as these classical ones.", "An element's sites are numbered as they come in the structure.", "The values leave out spin–orbit coupling.", "The remaining notes are on the crystal's structure and ground state.", "In our tests on oxides, the gap in r²SCAN with a U missed measured ones by 0.5 eV on average, and was about as often too wide as too narrow.", "r²SCAN+U can choose the wrong magnetic order, or give one to a crystal that really has none.", "With a U, an order of the d orbitals can distort a crystal far more than it really does."], "caution": "Some of these results are doubtful; see the notes after them.", "values": {"neel_temperature_K": 94, "mean_field_temperature_K": 165, "curie_weiss_temperature_K": -353, "model_keeps_the_order": true, "magnon_bandwidth_meV": 38, "fastest_magnon_speed_km_per_s": 22, "slowest_magnon_speed_km_per_s": 7.3, "mean_spins_with_what_they_induce_μB": {"Co": 3.88}, "chief_couplings": [{"pair": "Co–Co", "distance_Å": 5.57, "neighbours": 8, "spins": "opposed", "J_meV": -8.4}, {"pair": "Co–Co", "distance_Å": 5.66, "neighbours": 4, "spins": "parallel", "J_meV": -7.5}, {"pair": "Co–Co", "distance_Å": 7.74, "neighbours": 2, "spins": "parallel", "J_meV": 1.3}, {"pair": "Co–Co", "distance_Å": 8.01, "neighbours": 4, "spins": "parallel", "J_meV": 0.7}]}, "measured": ["Measured on Sr2CoSbO6 (phase not stated): Néel temperature 35 K (approximate).", "Measured on Sr2CoSbO6 (ordered double perovskite): Néel temperature 40 K (approximate)."], "structure": {"cell": {"a": 5.66, "c": 7.743}, "sites": [["Sr", "4d", 0, 0.5, 0.25], ["Co", "2a", 0, 0, 0], ["Sb", "2b", 0, 0, 0.5], ["O", "4e", 0, 0, 0.2435], ["O", "8h", 0.2551, 0.2551, 0]], "relaxed_in": "r²SCAN+U (U = 2.3 eV on Co)", "starting_structure": "a calculated one from the Open Quantum Materials Database"}, "ground_state": {"method": "r²SCAN+U", "program": "dft", "energy_above_hull_meV_per_atom": 12, "magnetic_order": "antiferromagnetic", "kind_of_order_is_decided_in_this_method": false}, "notes_on_the_results": {"notes": ["In this calculation it is an insulator. The moment on O1 (0.15 μB) counts as induced, and not as a spin.", "All of one atom's couplings add up to: Co +42.5 meV. In such a sum each counts as positive where it favours this order. The model fades them out between 7 and 14 Å, and each sum is of the faded ones, though the chief couplings are given whole. In the model, parallel spins lie 67 meV per spin above this order, with the structure held.", "In the model this order is stable against every small turn, so no spiral, canting or other order lies lower.", "Couplings that oppose this order cancel 42% of those that favour it. The Monte Carlo's figure is sensitive to errors in that share.", "The remaining notes are on the crystal's structure and ground state.", "The crystal's relaxation began in space group Fm-3m with 10 atoms in the primitive cell, and didn't keep that symmetry.", "Another structure of this formula, one from the Materials Project in space group C2/m, lies 7 meV per atom below the crystal."]}, "run_times": {"this_property": ["r²SCAN single point (20 atoms, 64 k-points, spin-polarised, light settings): 41 s on 4 vCPUs (Intel Xeon).", "r²SCAN single point with exchange couplings (20 atoms, 108 k-points, spin-polarised): 3.7 min on 16 vCPUs (Intel Xeon).", "UppASD, classical Heisenberg Monte Carlo temperature scan with the model's ground state and spin waves (2 spins and 86 couplings per cell, supercells of some thousands of spins): 20 s on 16 vCPUs (AMD EPYC).", "Together these used 67 vCPU-minutes."]}}